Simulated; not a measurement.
{"formula": "Sc3Rh4P4", "space_group": "Immm", "property": "electric field gradients and quadrupole couplings", "method": {"name": "r²SCAN", "program": "dft", "known_error": "In our tests on 74 crystals, 83 quadrupole couplings of various elements lay typically 10% from the measured ones, and within 25% four times in five, though small ones can be far off."}, "notes": ["The gradients are for atoms at rest. Vzz is the tensor's principal value of largest size. A coupling is the size of eQVzz/h, for the isotope's tabulated quadrupole moment Q (Stone, IAEA, INDC(NDS)-0833, 2021). A site's number counts its element's sites in the structure's order."], "caution": "Some of these results are doubtful; see the notes after them.", "structure": {"cell": {"a": 3.818, "b": 6.771, "c": 12.711}, "sites": [["Sc", "2a", 0, 0, 0], ["Sc", "4j", 0.5, 0, 0.3801], ["Rh", "8l", 0, 0.2961, 0.3265], ["P", "4h", 0, 0.1973, 0.5], ["P", "4i", 0, 0, 0.2209]], "relaxed_in": "r²SCAN", "starting_structure": "a calculated one from the Alexandria database"}, "values": {"sites": {"Sc1": {"Vzz_1e21_V_per_m2": -2.01, "asymmetry": 0.69, "Vzz_axis": "along c (towards a neighbouring P)", "isotope": "45Sc", "quadrupole_coupling_size_MHz": 10.7, "highest_NQR_line_MHz": 2.17}, "Sc2": {"Vzz_1e21_V_per_m2": -0.12, "asymmetry": 0.63, "Vzz_axis": "along c (towards a neighbouring Sc)", "isotope": "45Sc", "quadrupole_coupling_size_MHz": 0.662, "highest_NQR_line_MHz": 0.136}, "Rh": {"Vzz_1e21_V_per_m2": 3.53, "asymmetry": 0.77}, "P1": {"Vzz_1e21_V_per_m2": 6.11, "asymmetry": 0.09}, "P2": {"Vzz_1e21_V_per_m2": -1.16, "asymmetry": 0.76}}}, "ground_state": {"method": "r²SCAN", "program": "dft", "energy_above_hull_meV_per_atom": 23, "magnetic_order": "none"}, "notes_on_the_results": {"notes": ["At Sc2, a coarser mesh of k-points changes the gradient by 8%.", "At Rh, P1 and P2, a coarser mesh of k-points may change the gradient by up to a quarter, or by 0.04 × 10²¹ V/m² where it is small."]}, "run_times": {"this_property": ["r²SCAN single point with electric field gradients (11 atoms, 1,280 k-points): 14 s on 16 vCPUs (AMD EPYC).", "r²SCAN single point with electric field gradients (11 atoms, 540 k-points): 23 s on 4 vCPUs (AMD EPYC).", "Together these used 5.3 vCPU-minutes."]}}